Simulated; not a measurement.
{"formula": "LaPuH2I4", "space_group": "P-6m2", "property": "orbital make-up of the electronic states", "method": {"name": "r²SCAN+rVV10, with Löwdin's projections of the states", "program": "our DFT code", "known_error": "In our tests on 61 crystals, our DFT code and VASP agreed within 0.05 eV on a centre and 1 point on a share nine times in ten, but another choice of orbitals often changes a share by 10 to 60% of itself, and typically moves a centre by 0.1 eV, or by 0.3 for an early metal's d and 0.7 for a metal's p."}, "notes": ["Our DFT code projects the states on free atoms' orbitals, made orthogonal by Löwdin's method, and our own script averages over energy, so counts and shares are approximate.", "A shell's centre is the mean energy of the middle 80% of its filled states, over all its element's atoms, and its marks are the means around their 10% and 90% points. Its count includes its share of the bonds, so a formally empty shell has one too.", "In reality the 5f states of Pu are much changed by spin–orbit coupling and by correlation, which are left out, so their figures are only a rough guide.", "The shares of the highest filled and the lowest empty state are means over any states that are degenerate with them. Those within 0.3 eV can differ, since a flatter band nearby can outweigh that state.", "The rest of the states lies in shells that aren't named, such as most elements' outer s, or in no orbital, as between the atoms. Most metals' empty p shells aren't projected on, so their neighbours' counts and shares take in part of that weight.", "The d shells of La and Pu are wide enough to take in part of the neighbours' states, so their weight in the filled states can be too high.", "The f shell of La is empty in the free atom, so its count is mixed in from other states, and its weight in the filled states depends much on the projection.", "These states are calculated without spin–orbit coupling, which would split I 5p.", "The remaining notes are on the crystal's structure and ground state.", "A partly filled 5f shell has several states in r²SCAN, and a calculation can end in one that is up to 0.1 eV per atom above the lowest, with another gap and another ranking of the magnetic orders.", "r²SCAN puts the filled 5f levels of plutonium too high and the empty ones too low, so the real gap may be much wider than r²SCAN's, as it was by 1.5 to 2 eV in our tests of three dioxides.", "With spin–orbit coupling a gap in r²SCAN+rVV10 is usually too narrow, so it needn't be nearer the real one than the gap without.", "r²SCAN+rVV10 can choose the wrong magnetic order, or give one to a crystal that really has none."], "caution": "The crystal's structure or ground state is in some doubt; see the notes after the results.", "values": {"filled_shells": {"La 5d": {"electrons_per_atom": 2.0, "centre_eV": null, "lower_mark_eV": null, "upper_mark_eV": -1.8}, "La 4f": {"electrons_per_atom": 0.2, "centre_eV": -2.1, "lower_mark_eV": -3.2, "upper_mark_eV": -1.6}, "Pu 6d": {"electrons_per_atom": 2.2, "centre_eV": null, "lower_mark_eV": null, "upper_mark_eV": -1.8}, "Pu 5f": {"electrons_per_atom": 5.3, "centre_eV": -0.81, "lower_mark_eV": -1.9, "upper_mark_eV": -0.1}, "H 1s": {"electrons_per_atom": 1.1, "centre_eV": -3.02, "lower_mark_eV": -4.6, "upper_mark_eV": -1.7}, "I 5p": {"electrons_per_atom": 5.1, "centre_eV": -2.61, "lower_mark_eV": -4.0, "upper_mark_eV": -1.7}}, "shares_within_0.3_eV_of_the_valence_band_top_percent": {"Pu 5f": 88, "I 5p": 7, "Pu 6d": 3, "H 1s": 1, "the rest": 1}, "shares_within_0.3_eV_of_the_conduction_band_bottom_percent": {"Pu 5f": 93, "I 5p": 3, "Pu 6d": 3, "the rest": 1}, "shares_of_the_highest_filled_state_percent": {"Pu 5f": 90, "I 5p": 5, "Pu 6d": 4, "H 1s": 1}, "shares_of_the_lowest_empty_state_percent": {"Pu 5f": 94, "I 5p": 3, "Pu 6d": 2, "the rest": 1}, "other_spins_edge_below_the_valence_band_top_eV": 1.28, "other_spins_edge_above_the_conduction_band_bottom_eV": 1.49, "top_and_bottom_have_opposite_spins": false}, "structure": {"cell": {"a": 4.143, "c": 15.509}, "sites": [["La", "1a", 0, 0, 0], ["Pu", "1b", 0, 0, 0.5], ["H", "1c", "1/3", "2/3", 0], ["H", "1f", "2/3", "1/3", 0.5], ["I", "2h", "1/3", "2/3", 0.3631], ["I", "2i", "2/3", "1/3", 0.1424]], "relaxed_in": "r²SCAN+rVV10", "starting_structure": "a calculated one from the Open Quantum Materials Database"}, "ground_state": {"method": "r²SCAN+rVV10", "program": "our DFT code", "energy_above_hull_meV_per_atom": 5, "magnetic_order": "ferromagnetic", "kind_of_order_is_decided_in_this_method": false}, "notes_on_the_results": {"notes": ["Part of La 5d lies far down, among the s bands, which pull its lower mark down to −9.0 eV, and can pull its centre too, which comes out at −3.10 eV, so neither is given as a value.", "Part of Pu 6d lies far down, among the s bands, which pull its lower mark down to −11.8 eV, and can pull its centre too, which comes out at −3.84 eV, so neither is given as a value.", "Energies are from the valence-band top, and states are counted down to −12 eV, or −17 for La 5d, Pu 6d and I 5p. A shell may have gaps between its marks, so its centre is a mean and needn't be a level. Weight in a distant band can pull a mark far out, and the centre too.", "The remaining notes are on the crystal's structure and ground state.", "The ground state's moments on plutonium are the spins alone, without the orbital moments that spin–orbit coupling brings. The real moments on plutonium, and their order, may be quite different, or they may vanish.", "The magnetic order is undecided, since the lowest states are too close to rank with confidence.", "A distortion to a lower symmetry shifts atoms by up to 0.02 Å, which is averaged out in the structure that is given."]}, "run_times": {"this_property": ["Our DFT code, r²SCAN+rVV10 single point with density of states (8 atoms, 192 k-points, 1,024-point k-mesh for the density of states, spin-polarised): 86 s on 16 vCPUs (AMD EPYC)."]}}